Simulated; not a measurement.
{"formula": "Y3S2", "space_group": "R-3c", "property": "band gap", "method": {"name": "HSE06, without phonons or spin–orbit coupling", "program": "dft", "known_error": "In our tests HSE06 left no gap in two magnets that are measured to have one of about 1 eV or more."}, "notes": ["The calculation keeps the crystal's symmetry, so it could miss a gap that needs orbitals or charges to order, or atoms to pair."], "caution": "The crystal's structure or ground state is in some doubt; see the notes after the results.", "values": {"band_gap_eV": 0.0, "sizes_of_the_largest_moments_within_atomic_spheres_μB": {"Y": 0.11}}, "structure": {"cell": {"a": 6.672, "c": 19.169}, "sites": [["Y", "18e", 0.3305, 0, 0.25], ["S", "12c", 0, 0, 0.1634]], "relaxed_in": "r²SCAN", "starting_structure": "a calculated one from the Alexandria database"}, "ground_state": {"method": "r²SCAN", "program": "dft", "energy_above_hull_meV_per_atom": 69, "band_gap_eV": 0.0, "magnetic_order": "antiferromagnetic"}, "notes_on_the_results": {"notes": ["The remaining notes are on the crystal's structure and ground state.", "The crystal lies 69 meV per atom above another structure of this formula, one from Alexandria in space group R-3m.", "Only some starts reach its moments, and DFT often gives such a metal moments that the real one lacks, so this one's may not be real."]}, "run_times": {"this_property": ["HSE06 single point with band energies (10 atoms, 4×4×4 k-mesh, bands at 3 k-points, spin-polarised): 69 s on 16 vCPUs (AMD EPYC)."]}}